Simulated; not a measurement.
{"formula": "TiFeAl", "space_group": "Cmcm", "property": "orbital make-up of the electronic states", "method": {"name": "r²SCAN, with Löwdin's projections of the states", "program": "our DFT code", "known_error": "In our tests on 61 crystals, our DFT code and VASP agreed within 0.05 eV on a centre and 1 point on a share nine times in ten, but another choice of orbitals often changes a share by 10 to 60% of itself, and typically moves a centre by 0.1 eV, or by 0.3 for an early metal's d and 0.7 for a metal's p."}, "notes": ["Our DFT code projects the states on free atoms' orbitals, made orthogonal by Löwdin's method, and our own script averages over energy, so counts and shares are approximate.", "A shell's centre is the mean energy of the middle 80% of its filled states, over all its element's atoms, and its marks are the means around their 10% and 90% points. Its count includes its share of the bonds, so a formally empty shell has one too.", "Energies are from the Fermi level, and states are counted down to −12 eV, or −17 for Ti 3d and Al 3p. A shell may have gaps between its marks, so its centre is a mean and needn't be a level. Weight in a distant band can pull a mark far out, and the centre too.", "Densities of states are of both spins, and are converged to about 5%, except beside narrow peaks and in dips. Those at the Fermi level are averaged over about 0.1 eV, so beside a steep edge they take in its tail.", "The rest of the states lies in shells that aren't named, such as most elements' outer s, or in no orbital, as between the atoms. Most metals' empty p shells aren't projected on, so their neighbours' counts and shares take in part of that weight.", "The remaining notes are on the crystal's structure and ground state.", "r²SCAN puts the magnetic metals Cr, Fe and Co too low in energy beside many of their compounds, so one that has been made can seem unstable, most of all where that element is among its competing phases.", "r²SCAN can give a metal moments that are too large, or that the real one lacks, and can choose the wrong order."], "caution": "The crystal's structure or ground state is in some doubt; see the notes after the results.", "values": {"filled_shells": {"Ti 3d": {"electrons_per_atom": 3.0, "centre_eV": -1.7, "lower_mark_eV": -4.2, "upper_mark_eV": -0.4}, "Fe 3d": {"electrons_per_atom": 6.8, "centre_eV": -2.26, "lower_mark_eV": -3.8, "upper_mark_eV": -0.7}, "Al 3p": {"electrons_per_atom": 2.6, "centre_eV": -3.06, "lower_mark_eV": -6.1, "upper_mark_eV": -0.8}}, "states_at_the_fermi_level_per_eV_per_atom": 0.61, "mean_states_per_eV_per_atom_in_ranges_from_the_fermi_level": {"−1.5 to 0 eV": 1.01, "−0.3 to 0 eV": 0.6, "0 to 0.3 eV": 0.59, "0 to 1.5 eV": 0.64}, "shares_at_the_fermi_level_percent": {"Ti 3d": 39, "Fe 3d": 39, "Al 3p": 14, "the rest": 9}, "states_at_the_fermi_level_per_eV_per_atom_of_its_element": {"Ti 3d": 0.72, "Fe 3d": 0.71, "Al 3p": 0.25}}, "structure": {"cell": {"a": 4.178, "b": 9.861, "c": 4.163}, "sites": [["Ti", "4c", 0, 0.1023, 0.25], ["Fe", "4c", 0, 0.7583, 0.25], ["Al", "4c", 0, 0.4018, 0.25]], "relaxed_in": "r²SCAN", "starting_structure": "a calculated one from the Alexandria database"}, "ground_state": {"method": "r²SCAN", "program": "our DFT code", "energy_above_hull_meV_per_atom": 42, "magnetic_order": "ferrimagnetic", "kind_of_order_is_decided_in_this_method": false}, "notes_on_the_results": {"notes": ["Within 1.5 eV of the Fermi level the density of states, per eV and atom and averaged over about 0.1 eV, is highest (1.27) at −0.80 eV. Within 1.5 eV of the Fermi level it is lowest (0.56) at +0.15 eV.", "The remaining notes are on the crystal's structure and ground state.", "Another structure of this formula, one from the Materials Project in space group Amm2, lies 18 meV per atom below the crystal.", "The magnetic order is undecided, since the lowest states are too close to rank with confidence."]}, "run_times": {"this_property": ["Our DFT code, r²SCAN single point with density of states (6 atoms, 9×9×9 k-mesh, 4,624-point k-mesh for the density of states, spin-polarised): 23 s on 16 vCPUs (AMD EPYC)."]}}